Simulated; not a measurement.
{"formula": "C4H6CoO6", "space_group": "P2_1/c", "property": "altermagnetism and spin splitting", "method": {"name": "r²SCAN+U+rVV10 (U = 2.3 eV on Co)", "program": "dft", "known_error": "Its classing of a given order agreed with a second analysis for all 137 antiferromagnets in our tests, and r²SCAN overstated the largest splitting by 40% in the one metal that we set against photoemission (Yang et al., arXiv:2405.12575)."}, "notes": ["These values belong to the calculated collinear order, which may well not be the real one, and another order would have others.", "A mean splitting is over a k-mesh with points where symmetry allows no splitting, which in our tests made it typically 5% too low, and can hide most of a small one.", "The remaining notes are on the crystal's structure and ground state.", "In our tests on oxides, the gap in r²SCAN with a U missed measured ones by 0.5 eV on average, and was about as often too wide as too narrow.", "r²SCAN+U+rVV10 can choose the wrong magnetic order, or give one to a crystal that really has none."], "caution": "Some of these results are doubtful; see the notes after them.", "values": {"is_altermagnet": true, "largest_spin_moment_within_a_sphere_μB": 2.61, "wave_type": "d", "mean_splitting_in_the_top_1_eV_of_filled_states_eV": 0.019, "mean_splitting_in_the_bottom_1_eV_of_empty_states_eV": 0.004, "largest_splitting_in_those_filled_states_eV": 0.078, "is_clearly_below_other_sorts_of_order": false, "best_other_order_less_best_altermagnet_meV_per_magnetic_atom": -0.1}, "structure": {"cell": {"a": 5.045, "b": 6.822, "c": 9.13, "beta": 109.6}, "sites": [["Co", "2a", 0, 0, 0], ["H", "4e", 0.2199, -0.0061, 0.4122], ["H", "4e", 0.3447, 0.1882, 0.3231], ["H", "4e", 0.473, 0.2032, 0.0675], ["C", "4e", 0.0966, 0.6957, 0.2144], ["C", "4e", 0.203, 0.1512, 0.3871], ["O", "4e", 0.1959, 0.6125, 0.3453], ["O", "4e", 0.2386, 0.6855, 0.6655], ["O", "4e", 0.2709, 0.2401, 0.0282]], "relaxed_in": "r²SCAN+U+rVV10 (U = 2.3 eV on Co)", "starting_structure": "a measured one from the Crystallography Open Database"}, "ground_state": {"method": "r²SCAN+U+rVV10", "program": "dft", "energy_above_hull_meV_per_atom": 152, "magnetic_order": "antiferromagnetic"}, "notes_on_the_results": {"notes": ["In the calculated order, spins are parallel out to 5.04 Å, and opposed in all of the Co–Co pairs at 5.70 Å and in all at 6.52 Å. The real crystal's pattern can be another.", "It is an altermagnet, of d-wave type. No translation or inversion takes one spin's atoms to the other's, but a twofold screw rotation does. So the two spins' bands are split, with a sign that changes across two surfaces through Γ. Of the orders that were searched, the best that isn't an altermagnet lies within 0.5 meV per Co of it, which is too close to rank. That compares the best order of each sort on the structure and k-points of the search's rougher runs, and so leaves out what each gains by relaxing. An order that alternates from cell to cell is no altermagnet. For each of the 7 distinct ways to double the cell, the one that is most like this order was also run, with no atom moved from this order's own relaxed structure. The lowest of those, which alternates across the (100) planes, lies within 0.5 meV per Co of it, which is too close to rank. The energy that is given for the best other order counts the lowest of the doubled cells too.", "The splittings leave out spin–orbit coupling, and are between each band and the same band of the other spin at its k-point. The largest splitting found in the top 1 eV of the filled states is 0.078 eV, between −0.32 and −0.25 eV from the valence top, at a point near k = (0.21, 0.17, −0.34). Bands are paired in order of energy, which understates a splitting where they cross. Here k is in the reciprocal axes of the conventional cell.", "The remaining notes are on the crystal's structure and ground state.", "The crystal's relaxation moved far from the starting structure.", "Its volume ends 13% smaller and its cell's b ends 13% shorter than in the measured structure from which it began. The calculation leaves out thermal and zero-point expansion."]}, "run_times": {"this_property": ["r²SCAN+U+rVV10 single point, 8 runs (spin-polarised): from 26 s (34 atoms, 96 k-points) to 56 s (68 atoms, 48 k-points) on 16 vCPUs (AMD EPYC), summing to 5.5 min."]}}